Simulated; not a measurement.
{"formula": "K3US4", "space_group": "P2/c", "property": "altermagnetism and spin splitting", "method": {"name": "r²SCAN+rVV10", "program": "dft", "known_error": "Its classing of a given order agreed with a second analysis for all 137 antiferromagnets in our tests, so it is as sure as the calculated order and structure."}, "notes": ["These values belong to the calculated collinear order, which may well not be the real one, and another order would have others.", "The values leave out spin–orbit coupling.", "The remaining notes are on the crystal's structure and ground state.", "A partly filled 5f shell has several states in r²SCAN, and a calculation can end in one that is up to 0.1 eV per atom above the lowest, with another gap and another ranking of the magnetic orders.", "The moments on uranium are the spins alone, without the orbital moment, which opposes the spin and is usually as large or larger. The real moments on uranium, and their order, may be quite different, or they may vanish.", "r²SCAN puts the filled 5f levels of uranium too high and the empty ones too low, so the real gap may be much wider than r²SCAN's.", "With spin–orbit coupling a gap in r²SCAN+rVV10 is usually too narrow, so it needn't be nearer the real one than the gap without.", "r²SCAN+rVV10 can choose the wrong magnetic order, or give one to a crystal that really has none."], "values": {"is_altermagnet": false, "largest_spin_moment_within_a_sphere_μB": 1.19}, "structure": {"cell": {"a": 7.674, "b": 8.683, "c": 7.171, "beta": 109.56}, "sites": [["K", "2e", 0, 0.1169, 0.25], ["K", "2e", 0, 0.613, 0.25], ["K", "2f", 0.5, 0.3852, 0.25], ["U", "2f", 0.5, 0.8773, 0.25], ["S", "4g", 0.2801, 0.3269, 0.5425], ["S", "4g", 0.3063, 0.0998, 1.0003]], "relaxed_in": "r²SCAN+rVV10", "starting_structure": "a calculated one from the Alexandria database"}, "ground_state": {"method": "r²SCAN+rVV10", "program": "dft", "energy_above_hull_meV_per_atom": 0, "magnetic_order": "antiferromagnetic"}, "notes_on_the_results": {"notes": ["In the calculated order, spins are opposed in all of the U–U pairs at 4.17 Å. The real crystal's pattern can be another.", "It isn't an altermagnet, since an inversion takes one spin's atoms to the other's, which makes the two spins' bands the same at every k-point. None of the orders that were searched is one."]}}